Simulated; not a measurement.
{"formula": "Pd15Ga4Bi", "space_group": "P4/mmm", "property": "optical response and colour of a metal", "method": {"name": "r²SCAN", "program": "dft", "known_error": "In our tests on 21 metals, its reflectance near 633 nm missed the measured one by 4 percentage points in the median, but by 19 to 28 in copper, TiN and AuAl₂, and in an earlier test by 38 in VN."}, "notes": ["The spectrum is that of independent particles, without local fields or spin–orbit coupling. The free electrons' damping isn't calculated, but taken as 0.1 eV. The transitions between bands are smeared by 0.1 eV, and their lifetimes, which would smooth peaks and dips, are left out.", "A reflectance is a flat surface's at normal incidence, and the colour is that of its mirror reflection in daylight. They and ε are means over polarisations. The film is free-standing and has that mean ε, and the sunlight is AM1.5G. The sphere is far smaller than the wavelength, and a value for a range is a mean over photon energy.", "The lowest plasmon is taken as the first energy at which ε₁ rises through zero with an ε₂ under 2, or under 5 if that zero is sharp."], "values": {"unscreened_plasma_energy_of_free_electrons_eV": 3.12, "least_unscreened_plasma_energy_over_polarisations_eV": 2.47, "polarisation_of_plasmon_and_onset": "across c", "lowest_plasmon_eV": null, "interband_onset_eV": null, "reflectance_percent": {"450 nm": 65, "550 nm": 64, "633 nm": 64, "650 nm": 64}, "permittivity_at_633_nm": {"ε1": -5.0, "ε2": 32}, "interband_ε2": {"0.5 eV": 53, "0.75 eV": 34, "1 eV": 32, "1.25 eV": 39, "1.5 eV": 41, "2 eV": 31, "3 eV": 13, "5 eV": 5.4}, "plasmonic_quality_−ε1/ε2_at_633_nm": 0.16, "colour_CIELAB": {"L*": 84, "a*": 0, "b*": -1, "C*": 1}, "sunlight_absorbed_by_an_opaque_piece_percent": 37, "daylight_through_a_10_nm_film_percent": 15, "width_of_hyperbolic_range_eV": 0.0, "absorption_of_a_small_sphere_in_water_um2_per_um3": {"400 to 700 nm": 12, "700 to 1350 nm": 3.4}, "mean_interband_ε2_from_800_to_2500_nm": 37}, "structure": {"cell": {"a": 3.955, "c": 19.39}, "sites": [["Pd", "1a", 0, 0, 0], ["Pd", "2e", 0, 0.5, 0.5], ["Pd", "2g", 0, 0, 0.2073], ["Pd", "2g", 0, 0, 0.4028], ["Pd", "4i", 0, 0.5, 0.1103], ["Pd", "4i", 0, 0.5, 0.3055], ["Ga", "2h", 0.5, 0.5, 0.21], ["Ga", "2h", 0.5, 0.5, 0.4028], ["Bi", "1c", 0.5, 0.5, 0]], "relaxed_in": "r²SCAN", "starting_structure": "a calculated one from the Alexandria database"}, "ground_state": {"method": "r²SCAN", "program": "dft", "energy_above_hull_meV_per_atom": 48, "magnetic_order": "none"}, "notes_on_the_results": {"notes": ["The free electrons' plasma energy is 3.12 eV (3.4 across c and 2.5 along c). The plasmon is given for light polarised across c, where the crystal conducts best. That polarisation's ε₁ first rises through zero at 0.73 eV, but with an ε₂ of 35 that is too damped to count as a plasmon. That polarisation has no plasmon up to 24 eV.", "Up to 8 eV, the mean ε₂ of the transitions between bands has a local peak of 41 at 1.5 eV. For light polarised across c, the ε₂ of the transitions between bands is already over 1 at 0.3 eV, the lowest energy that is looked at, so no onset is given.", "At 633 nm, depending on the polarisation, it reflects 65% across c and 62% along c, a contrast of 3 points.", "The absorption of a small sphere of it in water has no strong, clear peak between 0.5 and 5 eV, but rises to 93 μm² per μm³ by 5 eV. The sphere's plasmon needs ε₁ near −3.5 and a small ε₂.", "From 0.74 eV to 0.87 eV, ε₁ is negative for one polarisation and positive for another, and that is the widest of several such stretches. But to count as hyperbolic it has to be larger in size than ε₂ in both, and no such range is 0.05 eV wide. Within that stretch it comes nearest at 0.79 eV, where ε is 4.0 + 33i across c and −5.1 + 38i along c."]}, "run_times": {"this_property": ["r²SCAN single point with independent-particle optics (20 atoms, 256 k-points, 128-point k-mesh for the optics, 339 bands, k·p interpolation between the k-points): 4.3 min on 4 vCPUs (Intel Xeon)."]}}